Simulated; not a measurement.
{"formula": "LiLa2NpS6", "space_group": "P2_1/c", "property": "refractive index and optical absorption", "method": {"name": "r²SCAN by independent particles, moved to HSE06's gap, without excitons, local fields, phonons or spin–orbit coupling", "program": "dft", "known_error": "We have no test on magnets, and in our tests on 54 other crystals with direct gaps over 1.2 eV, it missed the refractive index measured below the gap by 3% on average."}, "notes": ["Spin–orbit coupling, which is left out, splits a partly filled f shell, and may change the gap and this spectrum markedly.", "The onsets share the error of HSE06's gap. We have no test on such magnets, and in our tests on four magnetic dioxides of actinides HSE06 missed the measured gap by 0.3 eV on average.", "The remaining notes are on the crystal's structure and ground state.", "A partly filled 5f shell has several states in r²SCAN, and a calculation can end in one that is up to 0.1 eV per atom above the lowest, with another gap and another ranking of the magnetic orders.", "The ground state's moments on neptunium are the spins alone, without the orbital moments that spin–orbit coupling brings. The real moments on neptunium, and their order, may be quite different, or they may vanish.", "r²SCAN puts the filled 5f levels of neptunium too high and the empty ones too low, so the real gap may be much wider than r²SCAN's.", "r²SCAN can choose the wrong magnetic order, or give one to a crystal that really has none."], "caution": "Some of these results are doubtful; see the notes after them.", "values": {"refractive_index_at_long_wavelengths": 2.6, "electronic_permittivity": 6.79, "refractive_index_at_589_nm": 2.95, "refractive_index_at_589_nm_by_polarisation": {"at 18° from a": 2.85, "at 18° from b": 2.91, "at 21° from c": 3.09}, "birefringence_at_long_wavelengths": 0.081, "birefringence_at_589_nm": 0.242, "abbe_number": null, "onset_of_direct_absorption_at_1_per_μm_eV": 1.86, "onset_above_band_gap_eV": 0.05, "onset_of_direct_absorption_at_10_per_μm_eV": 2.59, "direct_absorption_at_589_nm_per_μm": 1.2, "efficiency_of_an_ideal_solar_cell_0.5_μm_thick_by_direct_absorption_percent": 21.6}, "structure": {"cell": {"a": 6.699, "b": 7.345, "c": 11.487, "beta": 123.41}, "sites": [["Li", "2a", 0, 0, 0], ["La", "4e", 0.211, 0.0937, 0.7464], ["Np", "2d", 0.5, 0, 0.5], ["S", "4e", 0.1257, 0.1814, 0.4432], ["S", "4e", 0.2574, 0.6925, 0.437], ["S", "4e", 0.3758, 0.0393, 0.2471]], "relaxed_in": "r²SCAN", "starting_structure": "a calculated one from the Alexandria database"}, "ground_state": {"method": "r²SCAN", "program": "dft", "energy_above_hull_meV_per_atom": 85, "magnetic_order": "antiferromagnetic", "kind_of_order_is_decided_in_this_method": false}, "notes_on_the_results": {"notes": ["Every transition is moved up by 0.96 eV, which makes the least direct gap 1.84 eV, as in HSE06. The band gap in HSE06 is 1.81 eV, and without phonons nothing is absorbed between the two.", "The transition across r²SCAN's least direct gap is forbidden or nearly so: its Kane energy 2|p|²/m is under 0.01 eV. The first transition at that point whose mean Kane energy is 1 eV or more lies 2.19 eV higher.", "Some polarisation reaches 1 per μm at 1.84 eV, and at 2.34 eV all of them do, a spread of 0.49 eV. The first polarisation lies at 49° from b and the last at 35° from b, 84° apart. In between, the strongest absorption falls back to 0.55 per μm, at 2.04 eV.", "Up to 9 eV, the mean ε₂, smoothed by 0.1 eV, has a peak of 7.6 at 5.2 eV.", "Light of 589 nm lies above the direct gap, so the index there is the real part of a complex one, which we haven't tested and which can change fast with the wavelength. The mean index rises by 0.3032 from 656 to 486 nm, for an Abbe number of 6.4, which doesn't count, since the crystal absorbs at or near those wavelengths.", "Sunlight (AM1.5G) offers 19.4 mA/cm² above the band gap of 1.81 eV, of which a film 500 nm thick on a mirror, with no reflection at its front, absorbs 15.6. With only the radiative loss of a perfect absorber with that gap, a film's efficiency would be 21.6%. That is as uncertain as the absorption near the edge.", "The shift exceeds the gap that it corrects, so the strength of the absorption near the edge is uncertain. Where that absorption is strong, the index is uncertain too, even at long wavelengths. In a magnet one shift for all transitions is crude, and those within an ion's own shell, which colour many such crystals, are missing. With Np, spin–orbit coupling could lower the edge by anything from almost nothing to about 1.2 eV, and no value from this spectrum is corrected for that. If p, d or f levels of Np form a band edge, spin–orbit coupling mixes them, which can brighten a weak or forbidden transition, though not one that parity forbids, and can shrink the spread between polarisations. r²SCAN misplaces the f levels of La and Np, so the transitions from or to them are unreliable.", "The remaining notes are on the crystal's structure and ground state.", "The magnetic order is undecided, since the lowest states are too close to rank with confidence.", "The gap depends on the order: in r²SCAN and on the same k-points, another state, with a net moment of 2.0 μB per formula unit, has a gap that is 0.18 eV narrower."]}, "run_times": {"this_property": ["HSE06 single point with band energies, 2 runs (40 atoms, 9 k-points, bands at 7 k-points, spin-polarised): 39 to 67 min each on 32 vCPUs (Intel Xeon).", "PBEsol+U single point, 2 runs (40 atoms, 4 k-points, spin-polarised): 2.9 to 5.7 min each on 4 vCPUs (Intel Xeon).", "PBEsol+U search for the lowest filling of the orbitals (40 atoms, 4 k-points, spin-polarised, light settings): 4.7 min on 4 vCPUs (Intel Xeon).", "r²SCAN single point with independent-particle optics, 2 runs (40 atoms, 45 k-points, spin-polarised): 6.9 min (1 k-point for the optics, 202 empty bands) and 3.7 h (317 empty bands, k·p interpolation between the k-points) on 16 vCPUs (Intel Xeon).", "Together these used 119 vCPU-hours."]}}